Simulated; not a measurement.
{"step": "N2H4* + F* → NH2NH* + HF*", "face": "Mo(321)", "about": "Part of a network of reactions for the thermal atomic layer deposition of Mo on itself. The slab was cut from the crystal at rev-vdW-DF2's lattice (a = 3.149 Å), and is 8.2 Å thick, with its lowest 45% of atoms held. It has narrow (110) terraces, between close-packed steps. In rev-vdW-DF2's tests of this slab with Cl, CO and an adatom, a finer k-mesh than the energies' moved an energy of adsorption by up to 0.02 eV (0.9%), a wider cell (where the site was the same) by 0.010 eV (0.5%), and more held layers by 0.007 eV (0.4%), where the percentages are of those energies' mean size.", "method": "Plane-wave PAW DFT in our DFT code. rev-vdW-DF2 made the structures and vibrations, from starts that learned potentials proposed, and r²SCAN+rVV10, optB88-vdW and RPBE are single points on those structures. optB88-vdW is close kin to rev-vdW-DF2, so their agreement shows little, and RPBE has no dispersion, so it binds large fragments too weakly. A star marks what is adsorbed. Each fragment is alone in its cell on a clean face, where a film that grows is crowded and rough. Energies are electronic, with no zero-point energy unless they say so. The slab is Mo66, with its lowest 30 atoms held, in a cell of 1.11 nm² by 25 Å, with a dipole correction. Its k-mesh is 2×2 shifted for structures and 3×3 for energies, which are extrapolated from a Gaussian smearing of 0.2 eV. Each energy had a search for lower electronic states. rev-vdW-DF2's also tested for a magnet, and the other methods have spin only where it found one. Wavenumbers are with the slab held still, so by the reduced mass the stretch of a bond to one of its atoms is too low, by up to about half where that atom is much the lighter. Reactants and products are each at their lowest found, and apart, from runs that aren't among those timed here. Atoms count as bonded within 1.22 times the sum of their covalent radii plus 0.1 Å, and hollows of different stacking aren't told apart.", "search": "The learned potential PET-MAD began 18 scans and 40 guesses with the bonds half made, and refined the lowest, which it also tried at 24 other places. Another learned potential climbed from 32 copies of the lowest tops. DFT tried 4 of the lowest paths, and a lower one may exist. Moves between sites and conformers are taken to be faster than the step. One calculator jumped between all these structures, which is the likely cause of any warning on its trajectory's energy.", "known_errors": ["Against 15 barriers of small molecules on Ru, Rh, Ir and NiAl, derived from measurements (three are those of functionals that match molecular beams, one of them RPBE), the mean absolute error was 0.41 eV (46% of the mean size) in rev-vdW-DF2, 0.50 (55%) in r²SCAN+rVV10, 0.35 (39%) in optB88-vdW and 0.16 (18%) in RPBE. On average rev-vdW-DF2 put the 7 from the gas 0.56 eV (77%) too low, the 5 splittings on the surface 0.29 eV (31%) too low and the 3 recombinations 0.28 eV (22%) too high. In rev-vdW-DF2, 29 differences between them of over 0.2 eV (0.87 on average) were 58% off, and 86% had the right sign. So rev-vdW-DF2 missed our pass mark (0.2 eV and 25%, with differences under 50% off and 85% right in sign). RPBE met it. Trends between faces are barely tested. No measured case had a halogen, a precursor or a large ligand, or was on Mo or a silicide.", "A random 162 steps were searched again on PET-MAD alone, about three times as hard and from another seed. In rev-vdW-DF2 its top was over 0.1 eV lower (about 14% of a typical barrier) in 24, and that much higher in 11. Only 10 of the lower ones were converged saddles that lead to the products, and those were at most 0.5 eV lower.", "As a test of the program alone, VASP made r²SCAN+rVV10 single points on the same structures for 1099 steps of smaller fragments without spin. Its barriers differed from our DFT code's by a mean 0.004 eV (0.6% of their mean size), and by at most 0.03."], "outcome": "The top is a saddle that was converged on DFT's forces, with a negative curvature along its mode. DFT relaxations from its two sides gave the structures before and after it. Those could stop at 0.05 eV/Å, so either may be a shelf and no true minimum.", "top_above_the_reactants_eV": {"rev-vdW-DF2": 1.33, "r²SCAN+rVV10": 1.44, "optB88-vdW": 1.35, "RPBE": 1.27, "range": "0.17 eV, 13% of their mean size (0.11 eV without RPBE)"}, "reaction_energy_eV": {"rev-vdW-DF2": 0.99, "r²SCAN+rVV10": 1.12, "optB88-vdW": 1.05, "RPBE": 1.06, "range": "0.13 eV, 12% of their mean size (0.13 eV without RPBE)", "signs": "agree"}, "rates": {"about": "By transition-state theory, at kT/h over the highest in free energy of the top and the two sides, with no tunnelling, diffusion or count of equivalent paths. Where two fragments meet, a constant is per site, and is to be multiplied by both coverages. The adsorbate's atoms vibrate harmonically on a rigid slab, with imaginary modes and those under 50 cm⁻¹ raised to that, which understates the entropy of what is loosely bound.", "°C": [200, 300, 400], "forward": {"rev-vdW-DF2_zero_point_change_to_the_top_eV": -0.1, "rev-vdW-DF2_prefactor_over_the_top_at_300_°C_per_s": "1.6e+13", "log10_rate_constant_per_s": {"rev-vdW-DF2": [0.1, 2.4, 4.1], "r²SCAN+rVV10": [-1.2, 1.4, 3.2], "optB88-vdW": [-0.2, 2.2, 3.8], "RPBE": [0.7, 2.9, 4.5], "range": [1.9, 1.5, 1.3], "range_without_RPBE": [1.3, 1.0, 0.9]}}, "backward": {"rev-vdW-DF2_zero_point_change_to_the_top_eV": 0.01, "rev-vdW-DF2_prefactor_over_the_top_at_300_°C_per_s": "1.0e+13", "log10_rate_constant_per_s": {"rev-vdW-DF2": [9.4, 10.0, 10.5], "r²SCAN+rVV10": [9.5, 10.1, 10.5], "optB88-vdW": [9.7, 10.3, 10.7], "RPBE": [10.7, 11.1, 11.4], "range": [1.3, 1.1, 0.9], "range_without_RPBE": [0.3, 0.3, 0.2]}}}, "in_rev-vdW-DF2": {"apart": {"N2H4*": "N to 1 Mo (×2)", "F*": "F to 2 Mo", "HF*": "F to 1 Mo", "NH2NH*": "N to 2 Mo; N to 1 Mo"}, "along_the_path": {"before": {"eV_against_the_top_on_the_structures_mesh": -1.28, "parting_N1–H3_Å": 1.03, "forming_H3–F7_Å": 2.59, "bonded": "N to 1 Mo (×2); F to 2 Mo"}, "top": {"eV_against_the_top_on_the_structures_mesh": 0.0, "parting_N1–H3_Å": 1.74, "forming_H3–F7_Å": 1.0, "bonded": "N to 2 Mo; N to 1 Mo; F to 1 Mo"}, "after": {"eV_against_the_top_on_the_structures_mesh": -0.31, "parting_N1–H3_Å": 4.08, "forming_H3–F7_Å": 0.99, "bonded": "N to 2 Mo; N to 1 Mo; F to 1 Mo"}}, "at_the_top": {"bonds_to_the_slab_Å": {"N1–Mo(s)": [2.17, 2.48], "N4–Mo(s)": [2.24], "F7–Mo(s)": [2.52]}, "own_bonds_Å": {"N1–H2": 1.03, "N1–N4": 1.46, "N4–H5": 1.03, "N4–H6": 1.03, "H3–F7": 1.0}, "bader_charge_e": -0.56, "bader_charges_e": {"N1": -0.85, "H2": 0.36, "H3": 0.66, "N4": -0.75, "H5": 0.38, "H6": 0.39, "F7": -0.76}, "work_function_eV": {"clean": 4.45, "with_it": 3.76}, "d_band_centre_of_the_bonded_atoms_when_clean_eV": -0.15, "largest_move_of_a_slab_atom_Å": 0.16, "wavenumbers_cm-1": "95i 67 82 105 157 190 342 386 486 566 858 893 996 1031 1123 1383 1545 2609 3250 3363 3379", "structure_Å": "N1 0.00 0.00 1.89; H2 -0.72 -0.41 2.50; H3 1.43 -0.91 2.29; N4 -0.15 1.45 1.96; H5 -0.50 1.77 2.87; H6 0.75 1.90 1.75; F7 2.14 -1.61 2.32; Mo(s) -1.38 1.06 0.13; Mo(s) 0.52 -0.89 -0.02; Mo(s) 2.55 -2.70 0.09"}}, "run_times": ["a search for a fragment's poses with the learned potential PET-MAD (72 atoms): 180 s on 16 vCPUs (AMD EPYC).", "a search for a step's saddles with the learned potential PET-MAD (73 atoms): 1,279 s on 16 vCPUs (Intel Xeon).", "rev-vdW-DF2 search for a saddle and its ends in our DFT code, with the learned potential PET-MAD choosing the steps, 2 runs (73 atoms): 576 to 3,588 s each on 16 vCPUs (AMD EPYC, Intel Xeon).", "rev-vdW-DF2 relaxation of a slab in our DFT code (66 atoms): 29 s on 16 vCPUs (AMD EPYC).", "rev-vdW-DF2 single point on a slab in our DFT code, with a search for lower electronic states, 3 runs (66 to 73 atoms): 16 to 429 s each on 16 vCPUs (AMD EPYC).", "r²SCAN+rVV10 single point on a slab in our DFT code, with a search for lower electronic states, 2 runs (66 to 73 atoms): 117 to 150 s each on 16 vCPUs (AMD EPYC).", "optB88-vdW single point on a slab in our DFT code, with a search for lower electronic states, 2 runs (66 to 73 atoms): 36 to 51 s each on 16 vCPUs (AMD EPYC).", "RPBE single point on a slab in our DFT code, with a search for lower electronic states, 2 runs (66 to 73 atoms): 34 to 44 s each on 16 vCPUs (AMD EPYC).", "searches for saddles and their ends with a learned potential, and not DFT (73 atoms): 21 s on one shared H100.", "rev-vdW-DF2 force constants of an adsorbate by finite differences in our DFT code, 2 runs (73 atoms): 365 to 712 s each on 16 vCPUs (AMD EPYC, Intel Xeon)."]}